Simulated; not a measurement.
{"formula": "CoSO4·H2O", "space_group": "C2/c", "property": "band gap", "method": {"name": "HSE06, without phonons or spin–orbit coupling", "program": "dft", "known_error": "In our tests on 44 magnetic insulators of 3d metals, HSE06 missed the measured gap, mostly an edge of absorption, by 0.7 eV on average, and was usually too wide."}, "notes": ["Whether the gap is direct is judged in the zone of the magnetic cell, which is twice as large as the crystal's primitive cell and folds its bands.", "Excitations within a partly filled d shell can absorb light far below this gap.", "The remaining notes are on the crystal's structure and ground state.", "r²SCAN+U can choose the wrong magnetic order, or give one to a crystal that really has none."], "values": {"band_gap_eV": 4.9, "gap_type": "direct", "least_direct_gap_eV": 4.9, "sizes_of_the_largest_moments_within_atomic_spheres_μB": {"Co": 2.65}}, "structure": {"cell": {"a": 6.897, "b": 7.704, "c": 7.446, "beta": 116.34}, "sites": [["Co", "4c", 0.25, 0.25, 0], ["H", "8f", 0.0856, 0.0388, 0.7045], ["S", "4e", 0, 0.408, 0.25], ["O", "4e", 0, 0.8866, 0.25], ["O", "8f", 0.0172, 0.2987, 0.0959], ["O", "8f", 0.1962, 0.4798, 0.8428]], "relaxed_in": "r²SCAN+U (U = 2.3 eV on Co)", "starting_structure": "a measured one from the Crystallography Open Database"}, "ground_state": {"method": "r²SCAN+U", "program": "dft", "energy_above_hull_meV_per_atom": 0, "band_gap_eV": 3.69, "magnetic_order": "antiferromagnetic"}, "run_times": {"this_property": ["HSE06 single point with band energies (36 atoms, 20 k-points, bands at 6 k-points, spin-polarised): 57 s on 16 vCPUs (AMD EPYC)."]}}